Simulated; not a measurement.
{"step": "Rh(acac)(CO)2* → Rh(acac)(CO)* + CO*", "covered_by": "Zn*, 25 in the cell, or 15.9 a nm²", "abbreviations": {"acac": "acetylacetonate, C5H7O2"}, "face": "Rh(111)", "about": "Part of a network of reactions for the thermal atomic layer deposition of Rh on itself. The slab was cut from the crystal at rev-vdW-DF2's lattice (a = 3.811 Å), and is 6.6 Å thick, with its lowest 50% of atoms held. In rev-vdW-DF2's tests of this slab with Cl, CO and an adatom, a finer k-mesh than the energies' moved an energy of adsorption by up to 0.01 eV (0.6%), a wider cell (where the site was the same) by 0.04 eV (2.1%), and more held layers by 0.06 eV (3.0%), where the percentages are of those energies' mean size. The clean slab has no moment in rev-vdW-DF2, but r²SCAN+rVV10 has a magnetic state that is 3 meV an atom lower, which isn't used.", "method": "Plane-wave PAW DFT in our DFT code. rev-vdW-DF2 made the structures and vibrations, from starts that learned potentials proposed, and r²SCAN+rVV10, optB88-vdW and RPBE are single points on those structures. optB88-vdW is close kin to rev-vdW-DF2, so their agreement shows little. RPBE has no dispersion, so it binds large fragments too weakly, to the slab and to each other. A star marks what is adsorbed. Energies are electronic, with no zero-point energy unless they say so. PET-MAD ran with D3 dispersion. The slab is Rh100, with its lowest 50 atoms held, in a cell of 1.57 nm² by 30 Å, with a dipole correction. Its k-mesh is 2×2 shifted for structures and 3×3 for energies, which are extrapolated from a Gaussian smearing of 0.2 eV. Each energy had a search for lower electronic states. rev-vdW-DF2's also tested for a magnet, and the other methods have spin only where it found one. In a bond or a structure the slab's atoms are marked (s) and the layer's (l), and z is from the slab's highest atom under the layer alone. Atoms count as bonded within 1.22 times the sum of their covalent radii plus 0.1 Å, and hollows of different stacking aren't told apart. Wavenumbers are with the slab held still, so by the reduced mass the stretch of a bond to one of its atoms is too low, by up to about half where that atom is much the lighter. The layer is held still too, so the stretch of a heavy atom's bond to one of its light atoms can be several times too low. The layer serves as the surface. Its atoms stay near their places in the lowest arrangement found in which all touch the slab, and none of the slab's moves by over about 1.8 Å. Each energy is taken against that layer alone. Whatever the equation names is added to the whole layer. Whether such a layer would form, or last at a process's temperature, isn't tested here. Each reactant and product is at its lowest found, in a cell of its own with the whole layer.", "the_layer_alone_in_rev-vdW-DF2": {"copies_by_their_bonds": {"Zn to 3 Rh": 25}, "contacts_of_bonding_length_between_copies": {"Zn–Zn": 75}}, "search": "The learned potential PET-MAD began 18 scans and 40 guesses with the bonds half made, and refined the lowest. DFT tried 3 of its lowest paths, and a lower one may exist. Moves between sites are taken to be faster than the step.", "known_errors": ["Against 15 barriers of small molecules on Ru, Rh, Ir and NiAl, derived from measurements (three are those of functionals that match molecular beams, one of them RPBE), the mean absolute error was 0.41 eV (46% of the mean size) in rev-vdW-DF2, 0.50 (55%) in r²SCAN+rVV10, 0.35 (39%) in optB88-vdW and 0.16 (18%) in RPBE. On average rev-vdW-DF2 put the 7 from the gas 0.56 eV (77%) too low, the 5 splittings on the surface 0.29 eV (31%) too low and the 3 recombinations 0.28 eV (22%) too high. In rev-vdW-DF2, 29 differences between them of over 0.2 eV (0.87 on average) were 58% off, and 86% had the right sign. So rev-vdW-DF2 missed our pass mark (0.2 eV and 25%, with differences under 50% off and 85% right in sign). RPBE met it. Trends between faces are barely tested. No measured case had a halogen, a precursor or a large ligand, or was on Mo or a silicide.", "In all 26 whole reactions that were checked against tabulated enthalpies (of metal halides, carbonyls and RuO₄), all four methods put the way from the gaseous precursor to the film too far uphill, by a mean 1.6 to 1.9 eV a molecule (47% to 57% of the mean size). Their spread doesn't show this error, and how it's shared among the steps is unknown.", "That check is of clean faces. Among spectators only two values were checked, water's binding among O on Ru and CO's barrier to burning among O on Rh (with 0.44 of a layer, against the measured 0.5), and the mean absolute error was 0.18 eV (20% of the mean size) in rev-vdW-DF2, 0.33 (37%) in r²SCAN+rVV10, 0.18 (21%) in optB88-vdW and 0.27 (30%) in RPBE. These are too few for a pass.", "A lower arrangement may exist. A fragment that is no step's reactant has seldom had such a start.", "Of 161 random states and tops on covered faces, a search twice as long from another seed found one lower by over 0.1 eV for 29 (18%), by 1.12 eV at most, and only a higher one for 25. It found one for 1 of the 2 that had none.", "In 14 random cases with no spin in the narrower cells, VASP's r²SCAN+rVV10 gave the saddles' heights over their two ends within 0.008 eV of this program's on average (1.0% of their mean size), and 0.04 eV at worst."], "outcome": "The top is a saddle that was converged on DFT's forces, with a negative curvature along its mode. DFT relaxations from its two sides gave the structures before and after it. Those could stop at 0.05 eV/Å, so either may be a shelf and no true minimum.", "top_above_the_reactants_eV": {"covered": {"rev-vdW-DF2": 0.75, "r²SCAN+rVV10": 0.63, "optB88-vdW": 0.79, "RPBE": 0.93, "range": "0.30 eV, 39% of their mean size (0.16 eV without RPBE)"}, "clean": {"rev-vdW-DF2": 0.24, "r²SCAN+rVV10": 0.23, "optB88-vdW": 0.25, "RPBE": 0.24}}, "top_above_the_free_molecule_eV": {"covered": {"rev-vdW-DF2": -0.11, "r²SCAN+rVV10": -0.51, "optB88-vdW": -0.28, "RPBE": 1.38, "range": "1.89 eV, 332% of their mean size (0.40 eV without RPBE)", "signs": "differ, but only by RPBE's"}, "clean": {"rev-vdW-DF2": -3.03, "r²SCAN+rVV10": -3.71, "optB88-vdW": -3.02, "RPBE": -0.44}}, "rise_of_the_top_from_the_clean_face_eV": {"rev-vdW-DF2": 2.92, "r²SCAN+rVV10": 3.2, "optB88-vdW": 2.74, "RPBE": 1.82, "range": "1.38 eV, 52% of their mean size (0.46 eV without RPBE)", "signs": "agree"}, "rates": {"about": "By transition-state theory, at kT/h over the highest in free energy of the top and the two sides, with no tunnelling, diffusion or count of equivalent paths. Where two fragments meet, a constant is per site, and is to be multiplied by both coverages. The adsorbate's atoms vibrate harmonically on a rigid slab, with imaginary modes and those under 50 cm⁻¹ raised to that, which understates the entropy of what is loosely bound. They leave out the layer's own vibrations and the entropy of its arrangements. The products apart have no energy here, so no rise to them is counted.", "°C": [200, 300, 400], "forward": {"rev-vdW-DF2_zero_point_change_to_the_top_eV": -0.06, "rev-vdW-DF2_prefactor_over_the_top_at_300_°C_per_s": "4.5e+12", "log10_rate_constant_per_s": {"rev-vdW-DF2": [5.3, 6.6, 7.6], "r²SCAN+rVV10": [6.5, 7.7, 8.5], "optB88-vdW": [4.8, 6.3, 7.3], "RPBE": [3.4, 5.0, 6.2], "range": [3.1, 2.7, 2.3], "range_without_RPBE": [1.7, 1.4, 1.2]}}, "from_the_gas": {"about": "Of an ideal gas that is trapped at every collision, and then either leaves or takes this step, on 15 sites a nm².", "collisions_per_site_and_s_at_10_Pa": [5000.0, 4600.0, 4200.0], "log10_chance_per_collision": {"rev-vdW-DF2": [-3.7, -3.8, -3.8], "r²SCAN+rVV10": [-0.1, -0.5, -0.9], "optB88-vdW": [-1.9, -2.3, -2.5], "RPBE": [-19.6, -16.9, -15.0], "range": [19.5, 16.4, 14.1], "range_without_RPBE": [3.6, 3.3, 2.9]}}}, "in_rev-vdW-DF2": {"apart": {"Rh(acac)(CO)2*": "Rh to 1 Zn"}, "along_the_path": {"before": {"eV_against_the_top_on_the_structures_mesh": -0.07, "parting_Rh1–C16_Å": 2.18, "bonded": "Rh to 3 Zn; C to 1 Zn (×2)"}, "top": {"eV_against_the_top_on_the_structures_mesh": 0.0, "parting_Rh1–C16_Å": 2.73, "bonded": "Rh to 3 Zn; C to 1 Zn (×2)"}, "after": {"eV_against_the_top_on_the_structures_mesh": -0.05, "parting_Rh1–C16_Å": 3.42, "bonded": "Rh to 3 Zn; C to 1 Zn (×2)"}}, "at_the_top": {"bonds_to_the_slab_Å": {"Rh1–Zn(l)": [2.65, 2.67, 2.73], "C16–Zn(l)": [2.13], "C18–Zn(l)": [2.43]}, "own_bonds_Å": {"C2–C6": 1.5, "Rh1–O7": 2.11, "C6–O7": 1.3, "C6–C8": 1.39, "C8–C10": 1.41, "C10–C11": 1.51, "Rh1–O15": 2.12, "C10–O15": 1.27, "C16–O17": 1.15, "Rh1–C18": 1.83, "C18–O19": 1.17}, "bader_charge_e": -0.7, "bader_charges_e": {"Rh1": 0.35, "C2": 0.01, "C6": 0.7, "O7": -1.13, "C8": -0.05, "C10": 0.8, "C11": 0.02, "O15": -1.08, "C16": 0.89, "O17": -1.1, "C18": 0.87, "O19": -1.12}, "work_function_eV": {"the_layer_alone": 4.65, "with_it": 4.13}, "wavenumbers_cm-1": "62i 12 30 40 47 56 71 74 87 100 129 140 142 173 177 190 220 226 252 259 268 399 415 446 475 533 552 565 641 656 779 919 933 1001 1007 1010 1015 1188 1246 1340 1344 1367 1411 1416 1428 1432 1510 1553 1914 1941 2921 2955 2975 3018 3044 3052 3110", "structure_Å": "Rh1 0.00 0.00 4.32; C2 -3.48 2.47 5.46; H3 -4.24 1.83 4.97; H4 -3.34 3.34 4.80; H5 -3.86 2.81 6.43; C6 -2.19 1.71 5.59; O7 -1.71 1.22 4.49; C8 -1.63 1.60 6.86; H9 -2.15 2.11 7.67; C10 -0.47 0.87 7.22; C11 0.00 0.89 8.65; H12 0.92 1.49 8.71; H13 0.26 -0.13 8.96; H14 -0.75 1.31 9.33; O15 0.23 0.17 6.42; C16 2.25 1.55 4.27; O17 2.44 1.97 5.33; C18 1.31 -1.25 4.52; O19 2.05 -2.00 5.02; Zn(l) 0.02 1.45 2.10; Zn(l) 1.32 -0.90 2.11; Zn(l) -1.32 -0.92 2.20; Zn(l) 2.78 1.48 2.21"}}, "notes": ["Rh(acac)(CO)2* is bound differently on the clean face (Rh to 3 Rh; C to 1 Rh (×4); O to 1 Rh), so the two faces' values are of unlike states.", "Rh(acac)(CO)2* is taken as it lands from the gas, with no full bond from its Rh to the slab. A form with one may be much lower, and may be the one in which it lands on another face.", "In RPBE the reactant lies above the free molecule at this structure, so barriers and rates from that state mean little there."], "run_times": ["a search for a fragment's layers with the learned potential PET-MAD (133 atoms): 1,267 s on 16 vCPUs (AMD EPYC).", "anneals by molecular dynamics, and relaxations with a learned potential, and not DFT (125 atoms): 46 s on one shared H100.", "relaxations with a learned potential, and not DFT (125 atoms): 1 s on one shared H100.", "rev-vdW-DF2 relaxation of a slab in our DFT code, 2 runs (125 atoms): 81 to 326 s each on 16 vCPUs (AMD EPYC, Intel Xeon).", "rev-vdW-DF2 single point on a slab in our DFT code, with a search for lower electronic states, 2 runs (125 atoms): 62 to 1,371 s each on 16 vCPUs (AMD EPYC, Intel Xeon).", "a search for a fragment's poses with the learned potential PET-MAD (144 atoms): 2,449 s on 16 vCPUs (AMD EPYC).", "a search for a step's saddles with the learned potential PET-MAD (144 atoms): 1,586 s on 16 vCPUs (AMD EPYC).", "rev-vdW-DF2 search for a saddle and its ends in our DFT code, with the learned potential PET-MAD choosing the steps (144 atoms): 3,179 s on 16 vCPUs (AMD EPYC).", "a run of our DFT code that needed more memory, 2 runs (125 to 144 atoms): 527 to 547 s each on 16 vCPUs (Intel Xeon).", "rev-vdW-DF2 single point on a slab in our DFT code, with a search for lower electronic states, 2 runs (125 to 144 atoms): 539 to 677 s each on 32 vCPUs (AMD EPYC).", "r²SCAN+rVV10 single point on a slab in our DFT code, with a search for lower electronic states, 2 runs (125 to 144 atoms): 601 to 687 s each on 16 vCPUs (AMD EPYC, Intel Xeon).", "optB88-vdW single point on a slab in our DFT code, with a search for lower electronic states, 2 runs (125 to 144 atoms): 181 to 281 s each on 16 vCPUs (Intel Xeon).", "RPBE single point on a slab in our DFT code, with a search for lower electronic states, 2 runs (125 to 144 atoms): 91 to 261 s each on 16 vCPUs (AMD EPYC, Intel Xeon).", "rev-vdW-DF2 force constants of an adsorbate by finite differences in our DFT code, 4 runs (144 atoms): 1,472 to 3,099 s each on 16 vCPUs (AMD EPYC, Intel Xeon)."]}